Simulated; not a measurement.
{"formula": "La5Ir2Sn2", "space_group": "Cmce", "property": "orbital make-up of the electronic states", "method": {"name": "r²SCAN, with Löwdin's projections of the states", "program": "our DFT code", "known_error": "In our tests on 61 crystals, our DFT code and VASP agreed within 0.05 eV on a centre and 1 point on a share nine times in ten, but another choice of orbitals often changes a share by 10 to 60% of itself, and typically moves a centre by 0.1 eV, or by 0.3 for an early metal's d and 0.7 for a metal's p."}, "notes": ["Our DFT code projects the states on free atoms' orbitals, made orthogonal by Löwdin's method, and our own script averages over energy, so counts and shares are approximate.", "A shell's centre is the mean energy of the middle 80% of its filled states, over all its element's atoms, and its marks are the means around their 10% and 90% points. Its count includes its share of the bonds, so a formally empty shell has one too.", "Energies are from the Fermi level, and states are counted down to −12 eV, or −17 for La 5d, Sn 5s and Sn 5p. A shell may have gaps between its marks, so its centre is a mean and needn't be a level. Weight in a distant band can pull a mark far out, and the centre too.", "Densities of states are of both spins, and are converged to about 5%, except beside narrow peaks and in dips. Those at the Fermi level are averaged over about 0.1 eV, so beside a steep edge they take in its tail.", "The rest of the states lies in shells that aren't named, such as most elements' outer s, or in no orbital, as between the atoms. Most metals' empty p shells aren't projected on, so their neighbours' counts and shares take in part of that weight.", "The d shell of La is wide enough to take in part of the neighbours' states, so its weight in the filled states and at the Fermi level can be too high.", "The f shell of La is empty in the free atom, so its count is mixed in from other states, and its weight in the filled states and at the Fermi level depends much on the projection.", "These states are calculated without spin–orbit coupling, which would split Ir 5d and Sn 5p."], "structure": {"cell": {"a": 16.199, "b": 8.888, "c": 7.447}, "sites": [["La", "4a", 0, 0, 0], ["La", "16g", 0.1201, 0.1795, 0.3539], ["Ir", "8f", 0, 0.1206, 0.6381], ["Sn", "8d", 0.2116, 0, 0]], "relaxed_in": "r²SCAN", "starting_structure": "a calculated one from the Alexandria database"}, "values": {"filled_shells": {"La 5d": {"electrons_per_atom": 2.1, "centre_eV": -2.06, "lower_mark_eV": -4.7, "upper_mark_eV": -0.3}, "La 4f": {"electrons_per_atom": 0.2, "centre_eV": -1.68, "lower_mark_eV": -3.2, "upper_mark_eV": -0.3}, "Ir 5d": {"electrons_per_atom": 8.0, "centre_eV": -2.49, "lower_mark_eV": -3.3, "upper_mark_eV": -1.5}, "Sn 5s": {"electrons_per_atom": 1.4, "centre_eV": -6.89, "lower_mark_eV": -7.4, "upper_mark_eV": -5.2}, "Sn 5p": {"electrons_per_atom": 2.8, "centre_eV": -1.45, "lower_mark_eV": -2.8, "upper_mark_eV": -0.5}}, "states_at_the_fermi_level_per_eV_per_atom": 0.76, "mean_states_per_eV_per_atom_in_ranges_from_the_fermi_level": {"−1.5 to 0 eV": 0.71, "−0.3 to 0 eV": 0.75, "0 to 0.3 eV": 0.82, "0 to 1.5 eV": 0.88}, "shares_at_the_fermi_level_percent": {"La 5d": 59, "Sn 5p": 14, "Ir 5d": 7, "La 4f": 6, "Sn 5s": 1, "the rest": 14}, "states_at_the_fermi_level_per_eV_per_atom_of_its_element": {"La 5d": 0.8, "La 4f": 0.079, "Ir 5d": 0.24, "Sn 5s": 0.027, "Sn 5p": 0.48}}, "ground_state": {"method": "r²SCAN", "program": "our DFT code", "energy_above_hull_meV_per_atom": 107, "magnetic_order": "none"}, "notes_on_the_results": {"notes": ["Within 1.5 eV of the Fermi level the density of states, per eV and atom and averaged over about 0.1 eV, is highest (1.13) at +0.75 eV. Within 1.5 eV of the Fermi level it is lowest (0.42) at −0.50 eV."]}, "run_times": {"this_property": ["Our DFT code, r²SCAN single point with density of states (18 atoms, 5×5×5 k-mesh, 9×9×9 k-mesh for the density of states): 60 s on 16 vCPUs (AMD EPYC)."]}}